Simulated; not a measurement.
{"formula": "HfTiZnGa", "space_group": "I-4m2", "property": "electric field gradients and quadrupole couplings", "method": {"name": "r²SCAN", "program": "dft", "known_error": "In our tests on 74 crystals, none a known magnet or with a U, 83 quadrupole couplings lay typically 10% from the measured ones, but small ones can be far off, and in four salts with nearly degenerate d orbitals Fe's Mössbauer splittings were mostly 1.6 to 3 times too large."}, "notes": ["The gradients are for atoms at rest. Vzz is the tensor's principal value of largest size. A coupling is the size of eQVzz/h, for the isotope's tabulated quadrupole moment Q (Stone, IAEA, INDC(NDS)-0833, 2021).", "Spin–orbit coupling is left out, which can move the gradients at and beside Hf. In our tests it moved some heavy elements' by next to nothing, and Bi's in Bi₂Se₃ by over half.", "The gradients are those of the magnetic state, whose order, uneven filling of the orbitals or slight distortion can give a site a gradient or an asymmetry that the structure's symmetry forbids. Where it makes a site's atoms differ, the largest is given. An NQR line leaves out the hyperfine field of that order, which would split it.", "The remaining notes are on the crystal's structure and ground state.", "r²SCAN can give a metal moments that are too large, or that the real one lacks, and can choose the wrong order."], "caution": "Some of these results are doubtful; see the notes after them.", "structure": {"cell": {"a": 4.133, "c": 7.809}, "sites": [["Hf", "2a", 0, 0, 0], ["Ti", "2b", 0, 0, 0.5], ["Zn", "2c", 0, 0.5, 0.25], ["Ga", "2d", 0, 0.5, 0.75]], "relaxed_in": "r²SCAN", "starting_structure": "a calculated one from the Alexandria database"}, "values": {"sites": {"Hf": {"Vzz_1e21_V_per_m2": 9.71, "asymmetry": 0.25, "isotope": "177Hf", "quadrupole_coupling_size_MHz": 792, "highest_NQR_line_MHz": 169}, "Ti": {"Vzz_1e21_V_per_m2": 2.87, "asymmetry": 0.22, "isotope": "49Ti", "quadrupole_coupling_size_MHz": 17.1, "highest_NQR_line_MHz": 3.65}, "Zn": {"Vzz_1e21_V_per_m2": -5.24, "asymmetry": 0.04, "isotope": "67Zn", "quadrupole_coupling_size_MHz": 15.5, "highest_NQR_line_MHz": 4.63}, "Ga": {"Vzz_1e21_V_per_m2": -5.62, "asymmetry": 0.03, "Vzz_axis": "along c", "isotope": "69Ga", "quadrupole_coupling_size_MHz": 23.2, "highest_NQR_line_MHz": 11.6}}}, "ground_state": {"method": "r²SCAN", "program": "dft", "energy_above_hull_meV_per_atom": 96, "magnetic_order": "antiferromagnetic"}, "notes_on_the_results": {"notes": ["By Löwdin's projections, Ga's p orbital along the axis of Vzz holds 0.99 electrons, and the two across it 0.96 each on average. These counts move charge from anions to cations, so they compare only between sites with like neighbours, and to about 0.03 electron. In our tests an imbalance of under 0.2 electron followed the gradient poorly.", "At Hf, Ti and Zn, a coarser mesh of k-points may change the gradient by up to a quarter, or by 0.04 × 10²¹ V/m² where it is small.", "The remaining notes are on the crystal's structure and ground state.", "In its magnetic order, a distortion strains the crystal by up to 0.4%, which is averaged out in the structure that is given."]}, "run_times": {"this_property": ["r²SCAN single point with electric field gradients, 2 runs (8 atoms, spin-polarised): 67 s (1,500 k-points) and 3.5 min (3,200 k-points) on 16 vCPUs (AMD EPYC).", "r²SCAN single point (8 atoms, 720 k-points, spin-polarised): 60 s on 16 vCPUs (AMD EPYC).", "Together these used 90 vCPU-minutes."]}}